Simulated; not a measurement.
{"material": "amorphous La₆₁Ti₃₉ oxide", "nominal_atomic_percent": {"La": 22.63, "O": 62.89, "Ti": 14.47}, "how_its_cells_were_made": "The learned potential PET-MAD-S 1.6 cooled 6 melts of about 97 atoms (starting temperature 3500 to 4200 K) at 77 to 93 K/ps, with its pressure corrected to DFT's, to 45% of their starting temperature, and then to 300 K in a few ps. VASP, in r²SCAN+rVV10 without spin, then relaxed each glass's atoms and volume at 0 K. Springs kept the hot anions from pairing. So fast a quench leaves more disorder than a real glass has, and the composition may really crystallise or unmix.", "cell": "Number 2 of 6. One cell's values scatter about the glass's.", "atoms_in_the_cell": {"La": 22, "O": 61, "Ti": 14}, "structure": {"method": "A learned potential's quench, last relaxed in r²SCAN+rVV10 by our DFT code.", "cubic_cell_side_angstrom": 11.178, "positions_angstrom": {"La": [[1.28, 2.11, 5.13], [7.14, 0.89, 7.92], [6.2, 9.19, 10.13], [3.63, 6.87, 7.93], [3.62, 0.32, 7.71], [5.26, 3.96, 10.37], [8.67, 6.31, 0.36], [0.41, 3.1, 10.74], [2.11, 9.38, 10.3], [8.38, 1.16, 0.49], [9.12, 0.35, 4.04], [3.25, 2.97, 2.22], [1.72, 5.81, 4.7], [4.96, 6.75, 1.69], [8.86, 6.54, 4.49], [10.66, 0.71, 7.9], [3.38, 9.65, 2.95], [5.85, 9.09, 5.9], [11.05, 6.24, 8.16], [5.68, 1.03, 4.06], [1.31, 9.19, 6.08], [0.22, 7.84, 2.01]], "O": [[8.74, 10.05, 7.89], [2.51, 7.22, 1.14], [0.05, 9.87, 9.04], [7.29, 2.72, 9.78], [4.2, 6.27, 10.41], [5.14, 4.97, 6.52], [1.65, 8.23, 3.97], [11.0, 4.58, 6.26], [10.93, 6.07, 3.56], [1.56, 0.29, 6.65], [5.68, 3.66, 4.33], [4.34, 9.55, 0.42], [7.31, 0.18, 5.58], [6.13, 0.28, 10.63], [4.64, 2.27, 0.47], [6.17, 4.67, 1.48], [8.22, 9.08, 4.5], [9.82, 4.64, 9.84], [4.19, 0.51, 2.22], [6.88, 7.88, 0.89], [4.21, 10.48, 5.04], [7.47, 2.3, 2.73], [1.74, 4.83, 9.19], [1.63, 6.84, 6.77], [5.69, 10.37, 7.94], [1.21, 0.33, 3.6], [2.66, 3.9, 6.3], [1.19, 2.26, 8.41], [8.87, 2.63, 7.63], [6.59, 6.15, 3.77], [9.0, 7.81, 2.38], [7.17, 5.35, 9.54], [10.33, 10.39, 5.73], [5.65, 8.64, 3.18], [1.69, 7.2, 9.61], [8.58, 5.17, 7.39], [7.72, 7.58, 6.46], [8.41, 4.16, 4.75], [3.03, 9.16, 7.94], [10.38, 8.02, 10.95], [8.76, 4.95, 2.35], [1.41, 9.91, 1.36], [0.06, 5.42, 0.96], [8.47, 10.12, 10.61], [3.28, 0.26, 10.04], [1.6, 1.67, 1.03], [10.14, 2.03, 5.47], [3.83, 5.45, 3.54], [5.39, 1.85, 6.58], [3.6, 2.25, 4.61], [10.1, 0.1, 1.89], [10.03, 1.5, 10.03], [10.34, 7.86, 6.44], [4.37, 7.26, 5.54], [2.76, 4.36, 0.43], [8.62, 7.58, 9.13], [5.88, 7.55, 8.29], [10.21, 2.91, 1.48], [7.43, 10.66, 2.35], [1.08, 3.75, 3.31], [3.99, 2.99, 8.53]], "Ti": [[8.4, 3.97, 8.97], [2.44, 6.04, 10.92], [7.39, 8.9, 2.58], [5.15, 5.77, 4.8], [7.46, 6.67, 8.06], [7.16, 4.06, 3.0], [4.55, 3.27, 5.91], [0.71, 0.34, 1.89], [2.37, 3.55, 8.1], [4.49, 0.41, 0.26], [9.45, 3.65, 6.11], [9.65, 9.15, 9.71], [9.09, 9.16, 6.28], [10.7, 4.42, 2.37]]}}, "density": {"method": "The volume that VASP's r²SCAN+rVV10 gave after the learned potential's quench.", "known_error": "It was 4% from the measured density (root mean square) in 45 oxide glasses and dense films.", "g_per_cm3": 5.59}, "thermal_conductivity": {"method": "Calculated by the harmonic theory of Allen and Feldman, in r²SCAN+rVV10 without spin, by our plane-wave PAW DFT code. That relaxed the cell's atoms again at its volume, to 0.003 eV/Å, and found its force constants by perturbation theory, at 500 eV and Γ. They were interpolated to 4×4×4 wavevectors, with the long-ranged forces of the Born charges. A mode's diffusivity sums its couplings to the others by the heat flux, and we gave that sum's delta function a Gaussian's standard deviation of 0.97 meV, which is four spacings of the lower half of the modes. The modes have Bose–Einstein statistics, and the structure is frozen at every temperature. Anharmonicity, the long free paths of sound waves, any electrons' heat and a film's interfaces are left out.", "known_error": "It usually reads low, and it failed its check on films. For about 55 bulk oxide glasses at room temperature, it gave a median 0.8 of the measured value, and 0.65 to 1.1 for eight in ten. About a quarter of those were measured as diffusivities, which we multiplied by our own heat capacities. For 19 oxide and nitride films the median was 0.8 too, but that range was 0.5 to 1.6, and it predicted the changes between one laboratory's films no better than assuming none. In–Zn and In–Ga–Zn oxides read 0.45 to 0.75, and no oxide of Hf or Zr could be checked. Other temperatures are nearly unchecked, and the cold values can be much lower still, as Si₃N₄'s was at 100 K.", "cautions": ["Some of these results are doubtful; see the notes after them."], "at_300_k_w_per_m_k": 0.807, "along_x_y_and_z_at_300_k_w_per_m_k": [0.813, 0.835, 0.772], "by_temperature_w_per_m_k": {"100 K": 0.431, "150 K": 0.58, "200 K": 0.684, "250 K": 0.756, "300 K": 0.807, "400 K": 0.869, "500 K": 0.903, "600 K": 0.924}, "notes_on_the_results": {"cautions": ["In this cell, the Bragg reflections are near or over our limit for a glass, so there may be some crystalline order.", "In this cell, some interpolated modes away from Γ are imaginary, and are left out."]}}, "dielectric_response": {"method": "Perturbation theory in r²SCAN+rVV10 by our DFT code, on a shifted 2×2×2 mesh, with the ions' part from the harmonic modes at Γ. One soft mode can dominate that part in a cell.", "known_error": "These weren't themselves checked against measurements. In 356 oxide cells both constants were a median 2% above those of a method in VASP, whose static constant erred by about 25% against measured oxides. That one was 1.6 to 1.8 times too high for five of nine films with much La or Zr, and only 0.4 to 0.6 of the four highest measured constants, those of Nb₂O₅, SrTa₂O₆, LaLuO₃ and a bismuth borate.", "electronic_dielectric_constant": 4.52, "static_dielectric_constant": 24.6, "mean_born_charges_e": {"La": 4.28, "O": -2.53, "Ti": 4.32}}, "run_times": ["r²SCAN+rVV10 relaxation, perturbation theory with a field and Allen–Feldman sums in our DFT code (97 atoms): 626 s on 16 vCPUs (AMD EPYC)."]}